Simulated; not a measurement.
{"formula": "NdCu2Ge2", "space_group": "I4/mmm", "property": "relaxed structure and formation energy", "method": {"name": "r²SCAN", "program": "our DFT code", "known_error": "On compounds of trivalent lanthanides with 4f in the core in our tests, it missed measured volumes by 1.5% and five formation enthalpies by 0.1 eV per atom on average. Its competing phases and elements may have used one too. Put on one zero, their energies agreed within 0.13 meV per atom in nine of ten, but about one magnetic run in fifty ended in another state."}, "notes": ["A learned potential took the relaxation's first steps, and DFT finished it. No distortion of lower symmetry was looked for, except any that an order of spins or orbitals brings, so the crystal may be unstable against one.", "The hull is built from a list of measured and predicted phases of these elements, in the same method. Most of those were relaxed by a learned potential and then loosely by DFT, which in a few left the potential's cell as it was.", "The states at the Fermi level are averaged over about 0.1 eV.", "The formation energy is relative to double hcp Nd, fcc Cu and diamond Ge.", "Our list of phases has no other structure of this formula, so none was compared.", "Nd is calculated as trivalent, with its 4f electrons held in the core, so their moment and levels are left out. Its PAW file is pslibrary's, regenerated with an added f projector that was set by agreement with VASP.", "Holding 4f in the core leaves false steps in formation energy from one lanthanide to the next. The energy above the hull mostly cancels these steps. A frozen 4f shell overstates the lanthanides' contraction. In our r²SCAN tests against measured cells, insulators' volumes were typically 2% too large with Pr or Nd and 1 to 2% too small with Dy to Tm, against 0.5% too large with Y, La or Lu."], "values": {"formation_energy_eV_per_atom": -0.586, "energy_above_hull_meV_per_atom": 0, "band_gap_eV": 0.0, "states_at_fermi_level_per_eV_per_atom": 0.24, "unenhanced_sommerfeld_coefficient_mJ_per_K2_per_mol_of_atoms": 0.57, "density_g_per_cm3": 7.94, "volume_Å3_per_atom": 17.44, "magnetic_order_without_4f_moments": "none", "dimensions_of_bonding": 3, "is_polar": false, "nearest_neighbours_Å": {"Cu–Ge": 2.44, "Nd–Ge": 3.18}, "neighbours": {"Nd": "8 Ge at 3.18 Å and 8 Cu at 3.28 Å", "Cu": "4 Ge at 2.44 Å, 4 Cu at 2.93 Å and 4 Nd at 3.28 Å", "Ge": "4 Cu at 2.44 Å, 1 Ge at 2.51 Å and 4 Nd at 3.18 Å"}, "lowest_mixture_of_other_formulas": [{"formula": "NdCuGe2", "space_group": "Cmcm", "share_of_atoms": 0.8, "formation_energy_eV_per_atom": -0.633, "structure_is_from": "the Materials Project"}, {"formula": "Cu", "share_of_atoms": 0.2}], "energy_above_that_mixture_meV_per_atom": -80}, "structure": {"cell": {"a": 4.137, "c": 10.188}, "sites": [["Nd", "2a", 0, 0, 0], ["Cu", "4d", 0, 0.5, 0.25], ["Ge", "4e", 0, 0, 0.3768]], "relaxed_in": "r²SCAN", "before_relaxation": {"source": "a calculated one from the Materials Project", "space_group": "I4/mmm", "cell": {"a": 4.137, "c": 10.166}, "sites": [["Nd", "2a", 0, 0, 0], ["Cu", "4d", 0, 0.5, 0.25], ["Ge", "4e", 0, 0, 0.3765]]}}, "notes_on_the_results": {"notes": ["The relaxed crystal is itself among the listed phases, one from the Materials Project, and the Materials Project or the COD lists a sample in its space group.", "No lower state came from starting with parallel spins."]}, "run_times": {"relaxation_and_ground_state": ["The learned potential PET-OMat, first guess at the structure, which DFT may not use (5 atoms): 7 s on 4 vCPUs (Intel Xeon).", "Our DFT code, r²SCAN single point, 5 runs (5 atoms): from 6 s (400 k-points, light settings) to 12 s (972 k-points) on 4 vCPUs (AMD EPYC), summing to 44 s.", "Our DFT code, r²SCAN relaxation (5 atoms, 512 k-points, 4 steps): 12 s on 4 vCPUs (AMD EPYC).", "Our DFT code, r²SCAN single point with band energies (5 atoms, 512 k-points, bands at 210 k-points): 13 s on 4 vCPUs (AMD EPYC).", "Together these used 5.1 vCPU-minutes."]}}